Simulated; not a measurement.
{"formula": "MgZr3O", "space_group": "Pm-3m", "property": "relaxed structure and formation energy", "method": {"name": "r²SCAN", "program": "dft", "known_error": "On compounds other than oxides and halides in our tests, it missed measured formation enthalpies by 0.06 eV per atom and volumes by 1.6% on average. Its competing phases and elements may have used any of our builds. Put on one zero, their energies agreed within 0.13 meV per atom in nine of ten, but about one magnetic run in fifty ended in another state."}, "notes": ["A learned potential took the relaxation's first steps, and DFT finished it. No distortion of lower symmetry was looked for, except any that an order of spins or orbitals brings, so the crystal may be unstable against one.", "The hull is built from a list of measured and predicted phases of these elements, in the same method. Most of those were relaxed by a learned potential and then loosely by DFT, which in a few left the potential's cell as it was.", "In our tests the cohesive energies of 22 transition metals missed by 0.4 eV per atom on average, and a compound carries its elements' errors in proportion.", "The states at the Fermi level are averaged over about 0.1 eV.", "The formation energy is relative to hcp Mg, ω-Zr (lower in r²SCAN than its usual form) and O₂ molecules.", "Our list of phases has no other structure of this formula, so none was compared."], "structure": {"cell": {"a": 4.505}, "sites": [["Mg", "1a", 0, 0, 0], ["Zr", "3c", 0, 0.5, 0.5], ["O", "1b", 0.5, 0.5, 0.5]], "relaxed_in": "r²SCAN", "before_relaxation": {"source": "a calculated one from the Alexandria database", "space_group": "Pm-3m", "cell": {"a": 4.53}, "sites": [["Mg", "1a", 0, 0, 0], ["Zr", "3c", 0, 0.5, 0.5], ["O", "1b", 0.5, 0.5, 0.5]]}}, "values": {"formation_energy_eV_per_atom": -1.103, "energy_above_hull_meV_per_atom": 114, "cohesive_energy_eV_per_atom": 5.43, "band_gap_eV": 0.0, "states_at_fermi_level_per_eV_per_atom": 0.79, "unenhanced_sommerfeld_coefficient_mJ_per_K2_per_mol_of_atoms": 1.86, "density_g_per_cm3": 5.7, "volume_Å3_per_atom": 18.29, "magnetic_order": "none", "dimensions_of_bonding": 3, "is_polar": false, "nearest_neighbours_Å": {"Zr–O": 2.25, "Mg–Zr": 3.19}, "neighbours": {"Mg": "12 Zr at 3.19 Å [cuboctahedron]", "Zr": "2 O at 2.25 Å (180° apart), 4 Mg at 3.19 Å and 8 Zr at 3.19 Å", "O": "6 Zr at 2.25 Å [OZr₆ octahedron]"}, "lowest_mixture_of_other_formulas": [{"formula": "Zr3O", "space_group": "R-3c", "share_of_atoms": 0.6, "formation_energy_eV_per_atom": -1.52, "structure_is_from": "the Materials Project"}, {"formula": "MgZr", "space_group": "P4/nmm", "share_of_atoms": 0.3, "formation_energy_eV_per_atom": -0.023, "structure_is_from": "OQMD"}, {"formula": "MgO", "space_group": "Fm-3m", "share_of_atoms": 0.1, "formation_energy_eV_per_atom": -2.973, "structure_is_from": "the Materials Project"}], "energy_above_that_mixture_meV_per_atom": 114}, "notes_on_the_results": {"notes": ["No lower state came from starting with parallel or opposed spins. The first, coarse run had moments, which died in the relaxation."]}, "run_times": {"relaxation_and_ground_state": ["The learned potential PET-MAD, first guess at the structure, which DFT may not use (5 atoms): 19 s on 4 vCPUs (Intel Xeon).", "r²SCAN single point, 15 runs: from 4 s (5 atoms, 5×5×5 k-mesh, spin-polarised) to 29 s (10 atoms, 216 k-points, spin-polarised, light settings) on 4 vCPUs, summing to 3.0 min.", "r²SCAN relaxation (5 atoms, 500 k-points, spin-polarised, 4 steps): 16 s on 4 vCPUs (Intel Xeon).", "r²SCAN single point with band energies (5 atoms, 500 k-points, bands at 118 k-points): 10 s on 4 vCPUs (Intel Xeon).", "Together these used 15 vCPU-minutes."]}}